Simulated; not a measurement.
{"formula": "PuBr2Cl5", "space_group": "C2/m", "property": "refractive index and optical absorption", "method": {"name": "r²SCAN+rVV10 by independent particles, moved to HSE06's gap, without excitons, local fields, phonons or spin–orbit coupling", "program": "dft", "known_error": "We have no test on magnets, and in our tests on 54 other crystals with direct gaps over 1.2 eV, it missed the refractive index measured below the gap by 3% on average."}, "notes": ["Spin–orbit coupling, which is left out, splits a partly filled f shell, and may change the gap and this spectrum markedly.", "The onsets share the error of HSE06's gap. We have no test on such magnets, and in our tests on four magnetic dioxides of actinides HSE06 missed the measured gap by 0.3 eV on average.", "The remaining notes are on the crystal's structure and ground state.", "A partly filled 5f shell has several states in r²SCAN, and a calculation can end in one that is up to 0.1 eV per atom above the lowest, with another gap and another ranking of the magnetic orders. An order of the 5f electrons can distort a crystal far more here than it really does: in our tests it strained a cubic one by 3.5%.", "r²SCAN puts the filled 5f levels of plutonium too high and the empty ones too low, so the real gap may be much wider than r²SCAN's, as it was by 1.5 to 2 eV in our tests of three dioxides.", "r²SCAN+rVV10 can choose the wrong magnetic order, or give one to a crystal that really has none."], "caution": "Some of these results are doubtful; see the notes after them.", "structure": {"cell": {"a": 11.388, "b": 9.698, "c": 5.302, "beta": 115.39}, "sites": [["Pu", "2a", 0, 0, 0], ["Br", "4i", 0.4683, 0, 0.6808], ["Cl", "2c", 0, 0, 0.5], ["Cl", "8j", 0.1687, 0.1791, 0.1645]], "relaxed_in": "r²SCAN+rVV10", "starting_structure": "a calculated one from the Alexandria database"}, "values": {"refractive_index_at_long_wavelengths": 2.16, "electronic_permittivity": 4.68, "refractive_index_at_589_nm": 2.53, "refractive_index_at_589_nm_by_polarisation": {"along b": 2.09, "perpendicular to the bc plane": 2.27, "along c": 3.11}, "birefringence_at_long_wavelengths": 0.185, "birefringence_at_589_nm": 1.015, "abbe_number": null, "onset_of_direct_absorption_at_1_per_μm_eV": 1.17, "onset_above_band_gap_eV": 0.11, "onset_of_direct_absorption_at_10_per_μm_eV": 2.22, "direct_absorption_at_589_nm_per_μm": 3.8, "efficiency_of_an_ideal_solar_cell_0.5_μm_thick_by_direct_absorption_percent": 28.0}, "ground_state": {"method": "r²SCAN+rVV10", "program": "dft", "energy_above_hull_meV_per_atom": 157, "magnetic_order": "antiferromagnetic"}, "notes_on_the_results": {"notes": ["Every transition is moved up by 0.73 eV, which makes the least direct gap 1.07 eV, as in HSE06. That is also its band gap, to within 0.02 eV.", "The transition across r²SCAN+rVV10's least direct gap is forbidden or nearly so: its Kane energy 2|p|²/m is under 0.01 eV. The first transition at that point whose mean Kane energy is 1 eV or more lies 1.19 eV higher.", "Some polarisation reaches 1 per μm at 1.15 eV, and at 1.31 eV all of them do, a spread of 0.16 eV. The first polarisation lies at 5° from c and the last at 8° from a, 68° apart.", "Up to 8 eV, the mean ε₂, smoothed by 0.1 eV, has 5 peaks, of which the lowest in energy and the most prominent are 1.7 at 1.6 eV, 5.2 at 2.4 eV, 4.0 at 4.3 eV and 2.3 at 5.9 eV.", "Light of 589 nm lies above the direct gap, so the index there is the real part of a complex one, which we haven't tested and which can change fast with the wavelength. The mean index doesn't rise from 656 nm to 486, where it is 2.32 and 1.50, so it has no Abbe number.", "Sunlight (AM1.5G) offers 45.3 mA/cm² above the band gap of 1.06 eV, of which a film 500 nm thick on a mirror, with no reflection at its front, absorbs 39.8. With only the radiative loss of a perfect absorber with that gap, a film's efficiency would be 28.0%. That is as uncertain as the absorption near the edge.", "The shift exceeds the gap that it corrects, so the strength of the absorption near the edge is uncertain. Where that absorption is strong, the index is uncertain too, even at long wavelengths. In a magnet one shift for all transitions is crude, and those within an ion's own shell, which colour many such crystals, are missing. Local fields would lower the index and the absorption most for light polarised perpendicular to its chains. With Pu, spin–orbit coupling could lower the edge by anything from almost nothing to about 1.2 eV, and no value from this spectrum is corrected for that. If p, d or f levels of Pu form a band edge, spin–orbit coupling mixes them, which can brighten a weak or forbidden transition, though not one that parity forbids, and can shrink the spread between polarisations. r²SCAN+rVV10 misplaces the f levels of Pu, so the transitions from or to them are unreliable.", "The remaining notes are on the crystal's structure and ground state.", "The crystal's relaxation began in space group I4/mmm with 8 atoms in the primitive cell, and didn't keep that symmetry.", "The ground state's moments on plutonium are the spins alone, without the orbital moments that spin–orbit coupling brings. The real moments on plutonium, and their order, may be quite different, or they may vanish.", "Against the structure on which the magnetic orders were first compared, the lowest one's relaxation strains the crystal by up to 4.7% and shifts atoms by up to 0.37 Å."]}, "run_times": {"this_property": ["HSE06 single point with band energies (16 atoms, 16 k-points, bands at 5 k-points, spin-polarised): 8.0 min on 16 vCPUs (Intel Xeon).", "HSE06 single point with band energies (16 atoms, 16 k-points, bands at 5 k-points, spin-polarised): 3.7 min on 32 vCPUs (Intel Xeon).", "PBEsol+U single point, 6 runs (16 atoms, 9 k-points, spin-polarised): 24 to 38 s each on 4 vCPUs (Intel Xeon), summing to 3.1 min.", "PBEsol+U search for the lowest filling of the orbitals (16 atoms, 9 k-points, spin-polarised, light settings): 2.4 min on 4 vCPUs (Intel Xeon).", "r²SCAN+rVV10 single point with independent-particle optics, 2 runs (16 atoms, 180 k-points, spin-polarised): 2.8 min (1 k-point for the optics, 46 empty bands) and 34 min (115 empty bands, k·p interpolation between the k-points) on 16 vCPUs (Intel Xeon).", "Together these used 14 vCPU-hours."]}}